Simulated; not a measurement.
{"formula": "Pd7Cu4Zn", "space_group": "P-3m1", "property": "electric field gradients and quadrupole couplings", "method": {"name": "r²SCAN", "program": "our DFT code", "known_error": "In our tests on 74 crystals, 83 quadrupole couplings of various elements lay typically 10% from the measured ones, and within 25% four times in five, though small ones can be far off."}, "notes": ["The gradients are for atoms at rest. Vzz is the tensor's principal value of largest size. A coupling is the size of eQVzz/h, for the isotope's tabulated quadrupole moment Q (Stone, IAEA, INDC(NDS)-0833, 2021). A site's number counts its element's sites in the structure's order."], "caution": "Some of these results are doubtful; see the notes after them.", "structure": {"cell": {"a": 4.262, "c": 10.44}, "sites": [["Pd", "1a", 0, 0, 0], ["Pd", "2c", 0, 0, 0.2611], ["Pd", "2d", "1/3", "2/3", 0.1532], ["Pd", "2d", "1/3", "2/3", 0.4194], ["Cu", "2d", "1/3", "2/3", 0.6713], ["Cu", "2d", "1/3", "2/3", 0.9084], ["Zn", "1b", 0, 0, 0.5]], "relaxed_in": "r²SCAN", "starting_structure": "a calculated one from the Alexandria database"}, "values": {"sites": {"Pd1": {"Vzz_1e21_V_per_m2": -0.45, "asymmetry": 0.0, "isotope": "105Pd", "quadrupole_coupling_size_MHz": 7.25, "highest_NQR_line_MHz": 2.18}, "Pd2": {"Vzz_1e21_V_per_m2": 1.51, "asymmetry": 0.0, "isotope": "105Pd", "quadrupole_coupling_size_MHz": 24.1, "highest_NQR_line_MHz": 7.23}, "Pd3": {"Vzz_1e21_V_per_m2": 0.58, "asymmetry": 0.0, "isotope": "105Pd", "quadrupole_coupling_size_MHz": 9.33, "highest_NQR_line_MHz": 2.8}, "Pd4": {"Vzz_1e21_V_per_m2": -1.05, "asymmetry": 0.0, "isotope": "105Pd", "quadrupole_coupling_size_MHz": 16.7, "highest_NQR_line_MHz": 5.02}, "Cu1": {"Vzz_1e21_V_per_m2": 0.99, "asymmetry": 0.0, "Vzz_axis": "along c (along its bonds to Cu and Pd)", "isotope": "63Cu", "quadrupole_coupling_size_MHz": 5.24, "highest_NQR_line_MHz": 2.62}, "Cu2": {"Vzz_1e21_V_per_m2": 1.01, "asymmetry": 0.0, "Vzz_axis": "along c (along its bonds to Cu and Pd)", "isotope": "63Cu", "quadrupole_coupling_size_MHz": 5.37, "highest_NQR_line_MHz": 2.69}, "Zn": {"Vzz_1e21_V_per_m2": -1.47, "asymmetry": 0.0, "isotope": "67Zn", "quadrupole_coupling_size_MHz": 4.34, "highest_NQR_line_MHz": 1.3}}}, "ground_state": {"method": "r²SCAN", "program": "our DFT code", "energy_above_hull_meV_per_atom": 40, "magnetic_order": "none"}, "notes_on_the_results": {"notes": ["By Löwdin's projections, Cu1's d orbitals hold 9.79 electrons, and dxy + dx²−y² − (dxz + dyz)/2 − dz² is 0.00, with z along the axis of Vzz; Cu2's d orbitals hold 9.78 electrons, and dxy + dx²−y² − (dxz + dyz)/2 − dz² is +0.01, with z along the axis of Vzz. These counts move charge from anions to cations, so they compare only between sites with like neighbours, and to about 0.03 electron. A positive imbalance makes Vzz more positive, but uneven p orbitals, which aren't counted, often outweigh it.", "The gradient at Pd1, Pd2, Pd3 and Pd4 is what is left of large parts that cancel. In our repeats of gradients over 0.3 × 10²¹ V/m² that passed our other checks, our DFT code's and VASP's sizes differed by over a quarter at 3 of 36 sites of Pd and 12 of 55 of Pt.", "At Pd1, Pd2, Pd3, Pd4 and Zn, a coarser mesh of k-points may change the gradient by up to a quarter, or by 0.04 × 10²¹ V/m² where it is small."]}, "run_times": {"this_property": ["Our DFT code, r²SCAN single point with electric field gradients (12 atoms, 1,125 k-points): 23 s on 16 vCPUs (Intel Xeon).", "Our DFT code, r²SCAN single point with electric field gradients (12 atoms, 576 k-points): 53 s on 4 vCPUs (Intel Xeon).", "Our DFT code, r²SCAN single point (12 atoms, 576 k-points): 66 s on 4 vCPUs (Intel Xeon).", "Together these used 14 vCPU-minutes."]}}